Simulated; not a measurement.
{"formula": "CaGaO(BO3)", "space_group": "Ccc2", "property": "point defect", "of": {"defect": "F on O's site", "site": ["O", "8d", 0.1528, 0.3701, 0.7333]}, "method": {"name": "r²SCAN supercell at one k-point, searched from several starting structures in PBEsol, corrected for its size, and set against HSE06's band edges", "program": "VASP 6.6.1, with our DFT code for the band edges and the permittivity, and pydefect 0.10.1 for the correction"}, "notes": ["The remaining notes are on the crystal's structure and ground state.", "The gap in r²SCAN is typically 20 to 30% too narrow, by our tests."], "caution": "Some of these results are doubtful; see the notes after them.", "values": {"host_band_gap_eV": 5.86, "stable_charges": [1, -1], "further_charges_may_be_stable": true, "transition_levels": [{"charges": "+1/-1", "above_valence_band_eV": 4.52, "below_conduction_band_eV": 1.33}], "formation_energy_with_fermi_level_at_valence_band_top_eV": {"+1": -2.16, "-1": 6.89}, "formation_energy_with_fermi_level_in_mid_gap_eV": 0.77, "growth_for_these_energies": {"favours_the_defect": "most", "chemical_potentials_from_elements_at_0_K_eV": {"F": -4.52, "O": -3.36}, "in_equilibrium_with": ["the phases into which the crystal would decompose, in its place", "solid Ga₂O₃ from the Materials Project", "solid Ca₂B₂O₅ from the Materials Project", "solid CaF₂ from the Materials Project", "solid GaO from our own calculations", "solid CaB₂O₄ from the Materials Project"]}}, "structure": {"cell": {"a": 8.302, "b": 15.485, "c": 5.846}, "sites": [["Ca", "8d", 0.1421, 0.0909, 0], ["Ga", "8d", 0.0178, 0.2941, 0.2731], ["B", "8d", 0.24, 0.3917, 0.5401], ["O", "8d", 0.0368, 0.2288, 0.0182], ["O", "8d", 0.129, 0.0569, 0.5735], ["O", "8d", 0.1528, 0.3701, 0.7333], ["O", "8d", 0.1971, 0.3641, 0.3229]], "relaxed_in": "r²SCAN", "starting_structure": "a measured one from the Crystallography Open Database"}, "ground_state": {"method": "r²SCAN", "program": "our DFT code", "energy_above_hull_meV_per_atom": 10, "magnetic_order": "none"}, "notes_on_the_results": {"notes": ["Charges from +1 to −1 were calculated, in a supercell of 84 atoms whose images lie 10.2 Å apart. There, at one mean-value k-point, away from Γ, VASP relaxed 13 defect structures with PBEsol, and then, with r²SCAN, the best at each charge that the defect held. A relaxation stops, often at its first step in the second functional, once it is predicted to gain under 4 meV more in the first or 8 meV in the second, and that gain is counted. One that runs out of steps may have up to 50 meV left. The size correction (after Kumagai and Oba) uses a static permittivity of 5.7 to 8.0 by axis. Of three sites it is on the one that is lowest at a charge of +1, by 0.04 and 0.65 eV in PBEsol. Its other charges were started only there, and on another site its levels may differ. Of the four sites that O has, only three were calculated.", "Aligned by the mean electrostatic potential, HSE06's valence-band top lies 0.81 eV below r²SCAN's, and its conduction-band bottom 0.38 eV above r²SCAN's, whose gap is 4.66 eV with the supercell's settings. Unless it is said below, a deep level stays put while those edges move, so its depth changes by that edge's shift.", "The level (+1/−1) takes more than one electron at once, but there the charge 0 lies 0.00 eV higher with its electron self-trapped (and its self-interaction taken out), so near that a negative U isn't shown.", "At a charge of +1, it has 1 B at 1.41 Å, where O had 1 B at 1.38 Å and 1 Ga at 1.86 Å (of which 1 Ga is now 2.71 Å away), and one Ga atom has moved 0.9 Å away from the defect's site. At a charge of −1, it has 1 Ca at 2.20 Å, 2 Ga at 2.21 to 2.33 Å and 3 O at 2.56 to 2.67 Å, where O had 1 B at 1.38 Å, 1 Ga at 1.86 Å and 1 Ca at 2.39 Å (of which 1 B is now 3.02 Å away), and lies 1.9 Å off the site.", "These energies put the crystal 10 meV per atom above its competing phases of other formulas, which is within the functional's error, so it is taken as level with them, which narrows the chemical potentials' range or fixes them.", "The following capture's numbers are only for information, and aren't settled, since one of its two states is never stable. At a charge of 0 the defect can capture a hole from the valence-band top, which frees 4.53 eV. The atoms then move, by 5.2 amu^½ Å in mass-weighted distance, and give 2.26 eV to phonons, so the emission peaks at 2.27 eV. Of that relaxation, 0.41 eV is the correction for the cell's size, mostly for the ions' polarisation beyond it. The motion and its forces are only those within the cell. By the forces that set off that motion, the phonons' mean energy is 48 meV, and so the Huang–Rhys factor is 47. That makes the band 0.78 eV wide at half its height in the cold, and 0.91 eV at 300 K. The two states' parabolas cross 0.57 eV up, which is the classical barrier to capture without light. Any error in HSE06's gap passes into these energies. This capture is at the level (+1/0), 4.53 eV above the valence-band top and 1.33 eV below the conduction-band bottom. That isn't among the levels above, since the state at a charge of 0 misses being stable by 0.00 eV where it comes nearest. In that state the electron traps itself. 42% of its orbital is on one Ga, with 40% in all on four O nearby. The Ga's 4 bonds to O, of 1.78 to 2.05 Å, lengthen by between 0.06 and 0.77 Å. The Ga moves 0.22 Å relative to those neighbours.", "With the Fermi level at the valence-band top, the formation energy is 2.37 eV at a charge of 0. By these runs that charge is never stable.", "F₂ and O₂ are taken as no richer than at 1000 K and 1 bar, and all else is at 0 K. With the Fermi level less than 2.16 eV above the valence-band top its energy is below zero, so it would form until it had pushed the Fermi level back.", "Only the nearest neighbours are listed, so longer bonds may be left out. HSE06 often makes so wide a gap too narrow, by a few tenths of an eV or, in the widest, by over 2 eV, so levels may lie further from one edge or both than is given, and one just inside the true gap may be missed. The edges' error also passes into the formation energies of charged states, and of those with a shallow or localised carrier."], "on_the_method": {"known_error": "Twenty donors' levels were 0.15 eV from measured ones on average, but the seven deeper than 0.1 eV were 0.4 off and the worst 1.4; formation energies were 0.5 eV off for Schottky and Frenkel pairs, nearly all in halides, and a like calculation of neutral oxygen vacancies was 0.8 eV off."}}, "run_times": {"this_property": ["Our DFT code, r²SCAN single point (28 atoms, 24 k-points): 9 s on 4 vCPUs (Intel Xeon 6975P-C).", "Our DFT code, HSE06 single point with band energies (28 atoms, 24 k-points, bands at 1 k-point): 1.7 min on 16 vCPUs (AMD EPYC).", "Our DFT code, r²SCAN single point with band energies (28 atoms, 48 k-points, bands at 4 k-points): 30 s on 4 vCPUs (AMD EPYC).", "Our DFT code, r²SCAN DFPT Γ-point phonons, permittivity and Born charges with their ground state (28 atoms, 24 k-points, further k-points of its own for the field's response): 82 s on 16 vCPUs (AMD EPYC).", "pydefect, finite-size charge corrections, 16 runs: 2 to 5 s each on 4 vCPUs (AMD EPYC), summing to 44 s.", "Its runs, timed or not, include those on the perfect crystal, and any on an element, but not those behind its hull of competing phases."]}}